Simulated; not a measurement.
{"formula": "Y4Si2O7S3", "space_group": "I4_1/amd", "property": "Seebeck coefficient against doping and temperature", "of": {"carriers": "electrons"}, "method": {"name": "Boltzmann equation at a constant relaxation time, on HSE06's bands without spin–orbit coupling", "program": "The DFT code and BoltzTraP2 26.3.1", "known_error": "In our only tests with gaps over 1 eV in r²SCAN, on three oxides and TiCoSb, whose gaps reach 2.2 eV, it fell short of all 14 measured coefficients, typically by a third. Those tests were with spin–orbit coupling. Our tests had bands that were fitted to HSE06's levels at fewer k-points. Our checks add no k-points between the lines that a note describes, so a value can occasionally be off by several times what they show, above all where many bands cross near an edge, as in a supercell."}, "notes": ["Each mass is that of one parabolic band with as many electrons and the same conductivity or Seebeck coefficient.", "The values without an axis are for grains of all orientations side by side.", "While one sign of carrier conducts, the coefficient depends on how the relaxation time changes with energy, and not on its length. The second set of values has scattering in proportion to the density of states, which in doped crystals missed measurements by more, nearly always falling short, and sometimes had the wrong sign.", "The highest power factor is sought among the dopings of 10¹⁷ to 10²¹ per cm³ that give the coefficient the carriers' own sign, and leave the Fermi level within 0.5 eV of the gap.", "Doping only moves the Fermi level in the static crystal's bands, which is crude at 10²¹ per cm³. Phonon drag and polarons are left out, and whether the crystal can be so doped or so heated isn't calculated.", "The remaining notes are on the crystal's structure and ground state.", "The gap in r²SCAN is typically 20 to 30% too narrow, by our tests."], "caution": "Some of these results are doubtful; see the notes after them.", "values": {"net_doping_per_cm3": [1e+18, 1e+19, 1e+20, 1e+21], "seebeck_coefficient_microvolt_per_K": {"300 K": [-534, -337, -154, -16], "600 K": [-614, -416, -221, -37], "900 K": [-650, -452, -254, -62]}, "seebeck_coefficient_with_scattering_by_density_of_states_microvolt_per_K": {"300 K": [-489, -294, -118, 11], "600 K": [-570, -372, -180, -5], "900 K": [-610, -412, -215, -27]}, "seebeck_coefficient_by_axis_microvolt_per_K": {"a": {"300 K": [-536, -339, -156, -20], "600 K": [-617, -419, -225, -40], "900 K": [-653, -455, -257, -61]}, "c": {"300 K": [-532, -335, -152, -10], "600 K": [-610, -412, -217, -34], "900 K": [-647, -448, -251, -63]}}, "conductivity_over_relaxation_time_1e18_per_ohm_m_s": {"300 K": [0.021, 0.21, 2.1, 16], "600 K": [0.02, 0.2, 1.9, 13], "900 K": [0.017, 0.17, 1.7, 11]}, "conductivity_over_relaxation_time_by_axis_1e18_per_ohm_m_s": {"a": {"300 K": [0.017, 0.17, 1.7, 14], "600 K": [0.016, 0.16, 1.6, 11], "900 K": [0.014, 0.14, 1.4, 9.6]}, "c": {"300 K": [0.03, 0.3, 2.9, 20], "600 K": [0.027, 0.27, 2.6, 17], "900 K": [0.023, 0.23, 2.2, 15]}}, "fermi_level_above_the_conduction_band_bottom_eV": {"300 K": [-0.1, -0.03, 0.04, 0.25], "600 K": [-0.25, -0.13, 0.01, 0.23], "900 K": [-0.42, -0.24, -0.05, 0.22]}, "conductivity_mass_in_electron_masses": {"300 K": [1.3, 1.3, 1.4, 1.8], "600 K": [1.4, 1.4, 1.5, 2.1], "900 K": [1.7, 1.7, 1.7, 2.5]}, "seebeck_mass_in_electron_masses": {"300 K": [1.4, 1.4, 1.4, 0.52], "600 K": [1.3, 1.3, 1.2, 0.62], "900 K": [1.1, 1.1, 1.1, 0.7]}, "highest_power_factor_over_relaxation_time_1e10_W_per_m_K2_s": {"300 K": 5.0, "600 K": 10, "900 K": 12}, "doping_at_that_power_factor_per_cm3": {"300 K": 1e+20, "600 K": 2e+20, "900 K": 2e+20}, "seebeck_coefficient_at_that_power_factor_microvolt_per_K": {"300 K": -138, "600 K": -168, "900 K": -183}, "gap_of_these_bands_eV": 3.53}, "structure": {"origin_choice": 2, "cell": {"a": 11.674, "c": 13.638}, "sites": [["Y", "16g", 0.1718, 0.4218, 0.875], ["Y", "16h", 0, 0.0136, 0.3409], ["Si", "16h", 0, 0.1249, 0.0961], ["O", "8e", 0, 0.25, 0.1482], ["O", "16h", 0, 0.0178, 0.1738], ["O", "32i", 0.1224, 0.1089, 0.0415], ["S", "4a", 0, 0.75, 0.125], ["S", "4b", 0, 0.25, 0.375], ["S", "16f", 0.3535, 0, 0]], "relaxed_in": "r²SCAN", "starting_structure": "a measured one from the Crystallography Open Database"}, "ground_state": {"method": "r²SCAN", "program": "dft", "energy_above_hull_meV_per_atom": 0, "magnetic_order": "none"}, "notes_on_the_results": {"notes": ["HSE06's levels were calculated at every k-point. A rough fit to them, from r²SCAN's bands, served only to choose the first of those k-points.", "The bands have a gap of 3.53 eV, against a gap of 2.97 eV in r²SCAN.", "Within 0.3 eV of their bottom, the conduction bands have minima at Γ (one valley).", "These bands leave out spin–orbit coupling, which in so large a cell could need more than the 108 GiB of memory that we gave a run. It would change the coefficient wherever it splits or moves a band's edge. In the DFT code's r²SCAN, the bands have a gap of 2.96 eV with it, and a gap of 2.97 eV without.", "The sums count the calculated bands' states within 1.2 eV of the band edges, with BoltzTraP2's limit on the Fermi function's argument (fd._FD_XMAX) set to 60. For the second set, our script finds the mean squared velocity at each energy in bins of 0.005 meV, on up to eight randomly shifted k-meshes.", "BoltzTraP2 interpolated the bands from 285 k-points that symmetry leaves distinct, and misses further points near the edges by about 1 meV. The crystal's lattice planes lie up to 8.9 Å apart, so each k-point near a band edge was put on a line of 16 across the zone, at right angles to those planes. As a check, the sums were repeated with lines of half as many, with other random shifts. That changes the given tables of Seebeck coefficients and conductivities by 1% or less, with a coefficient's size taken as at least 86 μV/K and at most 500."]}, "run_times": {"this_property": ["r²SCAN single point with band energies, 3 runs (64 atoms, 16 k-points): from 12 s (bands at 3 k-points) to 51 s (bands at 12 k-points) on 16 vCPUs (Intel Xeon), summing to 1.8 min.", "Gaussian-process model of a hybrid's correction to the bands, 3 runs: 2 s each on 4 vCPUs (AMD EPYC), summing to 6 s.", "HSE06 single point with band energies, 4 runs (64 atoms, 4 k-points, light settings): from 45 s (bands at 1 k-point) to 2.0 min (bands at 6 k-points) on 16 vCPUs (Intel Xeon), summing to 5.9 min.", "HSE06 single point with band energies, 8 runs (64 atoms, 4 k-points, light settings): from 7.9 min (bands at 44 k-points) to 10 min (bands at 24 k-points) on 16 vCPUs (Intel Xeon), summing to 72 min.", "BoltzTraP2, band interpolation and Boltzmann transport, 2 runs (64 atoms, 22 bands): 18 s (141 irreducible k-points) and 19 s (285 irreducible k-points) on 4 vCPUs (AMD EPYC).", "BoltzTraP2, band interpolation and search for valleys (64 atoms, 22 bands, 20 irreducible k-points): 4 s on 4 vCPUs (AMD EPYC).", "Together these used 21 vCPU-hours."]}}